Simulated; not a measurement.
{"formula": "Na6Pb3P4S16", "space_group": "R3m", "property": "lattice thermal conductivity", "of": {"temperature_K": 600}, "method": {"name": "the phonons' Boltzmann equation with three-phonon, four-phonon and isotope scattering, and wave-like tunnelling between branches, on forces from r²SCAN", "program": "The DFT code, phono3py 4.13 and FourPhonon 1.3, with our own scripts for the force constants", "known_error": "In our tests near 300 K, some in PBEsol, crystals that were too anharmonic for this method or had imaginary modes came out at 0.3 to 4 times the measured value."}, "notes": ["Wavevectors q are in the reciprocal axes of the conventional cell.", "The vibrations are calculated without spin–orbit coupling, which can shift them with such heavy atoms.", "The remaining notes are on the crystal's structure and ground state.", "The gap in r²SCAN is typically 20 to 30% too narrow, by our tests.", "With spin–orbit coupling a gap in r²SCAN is usually too narrow, so it needn't be nearer the real one than the gap without."], "caution": "Some of these results are doubtful; see the notes after them.", "structure": {"cell": {"a": 19.495, "c": 6.202}, "sites": [["Na", "18c", 0.0207, 0.2365, 0], ["Pb", "9b", 0.2448, 0.7552, 0.1314], ["P", "3a", 0, 0, 0.7834], ["P", "9b", 0.1581, 0.8419, 0.4397], ["S", "3a", 0, 0, 0.4536], ["S", "9b", 0.0991, 0.9009, 0.3648], ["S", "9b", 0.169, 0.831, 0.7642], ["S", "9b", 0.2755, 0.7245, 0.5563], ["S", "18c", 0.0973, 0.3661, 0.3007]], "relaxed_in": "r²SCAN", "starting_structure": "a measured one from the Crystallography Open Database"}, "values": {"conductivity_W_per_m_K": null}, "ground_state": {"method": "r²SCAN", "program": "dft", "energy_above_hull_meV_per_atom": 0, "magnetic_order": "none"}, "notes_on_the_results": {"notes": ["The conductivity isn't settled, since at 600 K the calculated widths of its phonons are on average 21.0% of their frequencies, counting none as over 100%, and we trust this perturbation theory only up to 8%. Without four-phonon scattering, whose calculated rates are unsure once they are so high, the mean width would be 12.8%. The fitted force constants give no imaginary phonon.", "The solution itself came to 0.35 W/(m K), as a mean over directions. That and the figures below may be far off, and count as no values. In our tests, crystals that were too anharmonic mostly came out at 0.4 to 0.9 times their measured conductivities, but CuI at 4 times. The force constants were fitted to the forces in 50 randomly displaced supercells, with Born charges found by perturbation theory with r²SCAN.", "By direction, the solution came to 0.35 W/(m K) in the plane of a and b, and 0.35 along c.", "The heat capacity is 1.71 MJ/(m³ K). In displacements as large as classical thermal motion's, the cubic forces are 25% of the harmonic ones. The strongest bonds set that figure, which says little of a loosely held atom. Over all the modes, most of which carry little heat, the phonons' widths are on average 21.0% of their frequencies, and would be 12.8% without four-phonon scattering. Four-phonon collisions make 31% of the scattering of those that carry the heat.", "Half of the heat is carried by phonons below 24 cm⁻¹, and nine tenths below 114, in a spectrum that reaches 569 and whose widest gap runs from 290 to 404. Half is carried by free paths of over 5.2 nm, in modes that hold 0.30% of the heat capacity. Half is carried by phonons that are faster than 1.8 km/s, and half by those that live longer than 2.4 ps. These medians follow whichever modes still carry the heat, so more scattering can raise them.", "By frequency, in steps of 50 cm⁻¹ from zero, the shares of the heat are 85, 5, 3, 2, 1 and 1%, with 5% above 300. By branch, counted from the lowest at each wavevector, the first 6 carry 27, 28, 16, 10, 0 and 1%, and the other 81 together 17%.", "These are the 8 modes with the largest shares of the heat on this mesh of 189 wavevectors, each with its number of equivalent wavevectors, its frequency, speed and lifetime, and their joint share: branch 3 at q = (1/3, 0, 0), ×6, 24 cm⁻¹, 3.3 km/s, 2.7 ps, 11.4%; branch 2 at q = (1/3, 0, 0), ×6, 13 cm⁻¹, 1.9 km/s, 6.2 ps, 9.1%; branch 1 at q = (1/3, 0, 0), ×6, 13 cm⁻¹, 2.0 km/s, 5.5 ps, 8.5%; branch 4 at q = (1/3, 0, 1/7), ×6, 32 cm⁻¹, 2.5 km/s, 2.2 ps, 5.3%; branch 1 at q = (1/3, 0, 1/7), ×6, 19 cm⁻¹, 1.7 km/s, 3.8 ps, 4.3%; branch 4 at q = (0, 1/3, 1/7), ×6, 33 cm⁻¹, 2.5 km/s, 1.7 ps, 4.0%; branch 2 at q = (0, 1/3, 1/7), ×6, 20 cm⁻¹, 1.7 km/s, 3.3 ps, 4.0%; branch 3 at q = (0, 0, 1/7), ×2, 26 cm⁻¹, 2.9 km/s, 2.5 ps, 3.8%. The modes nearest Γ also stand for the longer waves that the mesh misses, so their shares, and those of the lowest frequencies, depend on the mesh. The four-phonon rates are sampled at random, so the lifetime and share of a mode that is scattered mostly that way can be far off.", "It would be 13% higher without four-phonon scattering, the same with one isotope of each element, and the same by relaxation times. Tunnelling between modes gives 77% of it, or 0.27 W/(m K), which is left out of the shares of the heat above. Our own correction for the longest sound waves, which phono3py's mesh samples poorly, gives 5% of the conductivity. In grains of 100 nm, whose walls scatter every phonon, it is 0.35 W/(m K), or 100% as much. That includes 0.27 W/(m K) of tunnelling, which was calculated again with the walls' scattering added to the modes' widths. Of the heat in those grains, tunnelling aside, half is carried below 24 cm⁻¹ and nine tenths below 122, and the lowest three branches carry 70%. Tunnelling isn't calculated again for the mean values without four-phonon scattering and with one isotope of each element, but is held at 0.27 W/(m K).", "By the fitted force constants, the lowest optical mode at Γ is 31 cm⁻¹, moving the atoms mostly perpendicular to c, with 87% of its kinetic energy on Pb; and the lowest mode of the waves that double the cell, at q = (1/2, 0, 1/2), is 27 cm⁻¹, moving the atoms mostly perpendicular to c, with 75% of its kinetic energy on Pb, 15% on Na and 10% on S. Under 40 cm⁻¹ the fit can be off by tens of cm⁻¹, and can hide a weak instability. A mode can be low because its atoms are heavy, so these shares needn't show which atom is held most loosely.", "At 600 K its phonons are strongly damped. Heat then also shifts their frequencies, which is left out, and can change the value by a third or more.", "A separate calculation of its harmonic spectrum, by frozen waves, found no imaginary mode at its own wavevectors."]}, "run_times": {"this_property": ["Drawing of randomly displaced supercells: 3 s on 4 vCPUs (Intel Xeon).", "r²SCAN single point, 54 runs: from 10 s (87 atoms, 3 k-points) to 76 s (145 atoms, 2×2×2 k-mesh) on 16 vCPUs (AMD EPYC), summing to 24 min.", "r²SCAN DFPT permittivity and Born charges with their ground state (29 atoms, 28 k-points, further k-points of its own for the field's response): 37 s on 16 vCPUs (AMD EPYC).", "phono3py and FourPhonon, phonon Boltzmann transport with three-phonon scattering and randomly sampled four-phonon processes, after a fit of force constants to given forces (29 atoms, 189 three-phonon q-points): 6.0 min on 16 vCPUs (AMD EPYC).", "Together these used 8.2 vCPU-hours."]}}